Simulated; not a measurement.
{"formula": "TaO2F", "space_group": "Cc", "property": "electric field gradients and quadrupole couplings", "method": {"name": "r²SCAN", "program": "dft", "known_error": "In our tests on 74 crystals, 83 quadrupole couplings of various elements lay typically 10% from the measured ones, and within 25% four times in five, though small ones can be far off."}, "notes": ["The gradients are for atoms at rest. Vzz is the tensor's principal value of largest size. A coupling is the size of eQVzz/h, for the isotope's tabulated quadrupole moment Q (Stone, IAEA, INDC(NDS)-0833, 2021). A site's number counts its element's sites in the structure's order.", "Spin–orbit coupling is left out, which can move the gradients at and beside Ta. In our tests it moved some heavy elements' by next to nothing, and Bi's in Bi₂Se₃ by over half.", "The remaining notes are on the crystal's structure and ground state.", "In a wide-gap oxide of Ti, V, Nb, Ta, Mo or W, the gap in r²SCAN is typically 0 to 15% below the measured edge of absorption, by our tests.", "With spin–orbit coupling a gap in r²SCAN is usually too narrow, so it needn't be nearer the real one than the gap without."], "caution": "Some of these results are doubtful; see the notes after them.", "values": {"sites": {"Ta": {"Vzz_1e21_V_per_m2": -44.3, "asymmetry": 0.21, "isotope": "181Ta", "quadrupole_coupling_size_MHz": 3394, "highest_NQR_line_MHz": 724}, "O1": {"Vzz_1e21_V_per_m2": -2.92, "asymmetry": 0.82, "Vzz_axis": "at 85° to its shortest bond (to Ta)", "isotope": "17O", "quadrupole_coupling_size_MHz": 1.81, "highest_NQR_line_MHz": 0.493}, "O2": {"Vzz_1e21_V_per_m2": 1.74, "asymmetry": 0.43, "Vzz_axis": "at 29° to its shortest bond (to Ta)", "isotope": "17O", "quadrupole_coupling_size_MHz": 1.08, "highest_NQR_line_MHz": 0.312}, "F": {"Vzz_1e21_V_per_m2": 10.3, "asymmetry": 0.28}}}, "structure": {"cell": {"a": 9.372, "b": 5.57, "c": 5.584, "beta": 125.79}, "sites": [["Ta", "4a", 0, 0.2211, 0], ["O", "4a", 0.021, 0.0282, 0.7478], ["O", "4a", 0.2474, 0.2922, 0.2594], ["F", "4a", 0.4743, 0.0235, 0.7544]], "relaxed_in": "r²SCAN", "starting_structure": "a guess, made by putting other elements into another crystal's structure, and relaxing or resizing it with learned potentials"}, "ground_state": {"method": "r²SCAN", "program": "dft", "energy_above_hull_meV_per_atom": 38, "magnetic_order": "none"}, "notes_on_the_results": {"notes": ["By Löwdin's projections, O1's p orbital along the axis of Vzz holds 1.67 electrons, and the two across it 1.61 each on average; O2's p orbital along the axis of Vzz holds 1.61 electrons, and the two across it 1.66 each on average. These counts move charge from anions to cations, so they compare only between sites with like neighbours, and to about 0.03 electron. In our tests an imbalance of under 0.2 electron followed the gradient poorly.", "Where the asymmetry is near 1, Vzz's sign and axis say little.", "The remaining notes are on the crystal's structure and ground state.", "The crystal lies 38 meV per atom above another structure of this formula, one from our own calculations in space group P3_121."]}, "run_times": {"this_property": ["r²SCAN single point with electric field gradients (8 atoms, 7×7×7 k-mesh): 15 s on 4 vCPUs (AMD EPYC).", "r²SCAN single point (8 atoms, 7×7×7 k-mesh): 20 s on 4 vCPUs (AMD EPYC).", "Together these used 2.3 vCPU-minutes."]}}